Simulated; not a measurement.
{"step": "NiCp(NO)* → Ni(cyclo[CCHCHCHCH])(NO)* + H*", "abbreviations": {"Cp": "cyclopentadienyl, C5H5"}, "face": "δ-Ni₂Si(100)", "about": "Part of a network of reactions for the thermal atomic layer deposition of Ni2Si on itself. The slab was cut from the crystal at rev-vdW-DF2's lattice (a = 5.016, b = 3.715, c = 7.040 Å), and is 6.9 Å thick, with its lowest 44% of atoms held and Ni outermost. In rev-vdW-DF2 it had the lowest surface energy, by only 1 to 3%, of 57 endings of 9 low-index faces that aren't polar, each in its smallest cell, at chemical potentials midway between those of the film's equilibria with its two neighbouring solids. In rev-vdW-DF2's tests of this slab with Cl, CO and an adatom, a finer k-mesh than the energies' moved an energy of adsorption by up to 0.007 eV (0.5%), a wider cell (where the site was the same) by 0.009 eV (0.7%), and more held layers by 0.07 eV (5.0%), where the percentages are of those energies' mean size. The film is taken to be this form of the crystal, though it may grow in another, or be amorphous.", "method": "Plane-wave PAW DFT in our DFT code. rev-vdW-DF2 made the structures and vibrations, from starts that learned potentials proposed, and r²SCAN+rVV10, optB88-vdW and RPBE are single points on those structures. optB88-vdW is close kin to rev-vdW-DF2, so their agreement shows little, and RPBE has no dispersion, so it binds large fragments too weakly. A star marks what is adsorbed. Each fragment is alone in its cell on a clean face, where a film that grows is crowded and rough. Energies are electronic, with no zero-point energy unless they say so. The slab is Ni48Si24, with its lowest 32 atoms held, in a cell of 1.05 nm² by 22.5 Å, with a dipole correction. Its k-mesh is 2×2 shifted for structures and 3×3 for energies, which are extrapolated from a Gaussian smearing of 0.2 eV. Each energy had a search for lower electronic states. rev-vdW-DF2's also tested for a magnet, and the other methods have spin only where it found one. Wavenumbers are with the slab held still, so by the reduced mass the stretch of a bond to one of its atoms is too low, by up to about half where that atom is much the lighter. Reactants and products are each at their lowest found, and apart, from runs that aren't among those timed here. For a metal complex that any cycle doses, a whole silane, H2, O2, O3 and N2O, that is only among the forms in which it lands from the gas. Free molecules and solids were relaxed in rev-vdW-DF2 too, in cells and meshes of their own, and each method has one cutoff for them and the slab. Atoms count as bonded within 1.22 times the sum of their covalent radii plus 0.1 Å, and hollows of different stacking aren't told apart.", "search": "The learned potential PET-MAD began 18 scans and 40 guesses with the bonds half made, and refined the lowest, which it also tried at 24 other places. Another learned potential climbed from 32 copies of the lowest tops. DFT tried 3 of the lowest paths, and a lower one may exist. Moves between sites and conformers are taken to be faster than the step. One calculator jumped between all these structures, which is the likely cause of any warning on its trajectory's energy.", "known_errors": ["Against 15 barriers of small molecules on Ru, Rh, Ir and NiAl, derived from measurements (three are those of functionals that match molecular beams, one of them RPBE), the mean absolute error was 0.41 eV (46% of the mean size) in rev-vdW-DF2, 0.50 (55%) in r²SCAN+rVV10, 0.35 (39%) in optB88-vdW and 0.16 (18%) in RPBE. On average rev-vdW-DF2 put the 7 from the gas 0.56 eV (77%) too low, the 5 splittings on the surface 0.29 eV (31%) too low and the 3 recombinations 0.28 eV (22%) too high. In rev-vdW-DF2, 29 differences between them of over 0.2 eV (0.87 on average) were 58% off, and 86% had the right sign. So rev-vdW-DF2 missed our pass mark (0.2 eV and 25%, with differences under 50% off and 85% right in sign). RPBE met it. Trends between faces are barely tested. No measured case had a halogen, a precursor or a large ligand, or was on Mo or a silicide.", "In all 26 whole reactions that were checked against tabulated enthalpies (of metal halides, carbonyls and RuO₄), all four methods put the way from the gaseous precursor to the film too far uphill, by a mean 1.6 to 1.9 eV a molecule (47% to 57% of the mean size). Their spread doesn't show this error, and how it's shared among the steps is unknown.", "A random 162 steps were searched again on PET-MAD alone, about three times as hard and from another seed. In rev-vdW-DF2 its top was over 0.1 eV lower (about 14% of a typical barrier) in 24, and that much higher in 11. Only 10 of the lower ones were converged saddles that lead to the products, and those were at most 0.5 eV lower.", "As a test of the program alone, VASP made r²SCAN+rVV10 single points on the same structures for 1099 steps of smaller fragments without spin. Its barriers differed from our DFT code's by a mean 0.004 eV (0.6% of their mean size), and by at most 0.03."], "outcome": "The top is a saddle that was converged on DFT's forces, with a negative curvature along its mode. DFT relaxations from its two sides gave the structures before and after it. Those could stop at 0.05 eV/Å, so either may be a shelf and no true minimum.", "top_above_the_reactants_eV": {"rev-vdW-DF2": 1.07, "r²SCAN+rVV10": 1.05, "optB88-vdW": 1.21, "RPBE": 1.22, "range": "0.17 eV, 15% of their mean size (0.16 eV without RPBE)"}, "top_above_the_free_molecule_eV": {"rev-vdW-DF2": -1.87, "r²SCAN+rVV10": -2.22, "optB88-vdW": -1.66, "RPBE": -0.12, "range": "2.10 eV, 143% of their mean size (0.56 eV without RPBE)", "signs": "agree"}, "reaction_energy_eV": {"rev-vdW-DF2": 0.84, "r²SCAN+rVV10": 0.9, "optB88-vdW": 0.91, "RPBE": 0.86, "range": "0.07 eV, 8% of their mean size (0.07 eV without RPBE)", "signs": "agree"}, "rates": {"about": "By transition-state theory, at kT/h over the highest in free energy of the top and the two sides, with no tunnelling, diffusion or count of equivalent paths. Where two fragments meet, a constant is per site, and is to be multiplied by both coverages. The adsorbate's atoms vibrate harmonically on a rigid slab, with imaginary modes and those under 50 cm⁻¹ raised to that, which understates the entropy of what is loosely bound.", "°C": [200, 300, 400], "forward": {"rev-vdW-DF2_zero_point_change_to_the_top_eV": -0.22, "rev-vdW-DF2_prefactor_over_the_top_at_300_°C_per_s": "1.7e+13", "log10_rate_constant_per_s": {"rev-vdW-DF2": [4.0, 5.7, 6.9], "r²SCAN+rVV10": [4.2, 5.9, 7.1], "optB88-vdW": [2.6, 4.5, 5.9], "RPBE": [2.5, 4.4, 5.8], "range": [1.7, 1.5, 1.3], "range_without_RPBE": [1.6, 1.4, 1.2]}}, "backward": {"rev-vdW-DF2_zero_point_change_to_the_top_eV": -0.03, "rev-vdW-DF2_prefactor_over_the_top_at_300_°C_per_s": "4.6e+12", "log10_rate_constant_per_s": {"rev-vdW-DF2": [10.5, 10.9, 11.2], "r²SCAN+rVV10": [11.3, 11.6, 11.8], "optB88-vdW": [9.7, 10.3, 10.6], "RPBE": [9.1, 9.7, 10.2], "range": [2.2, 1.9, 1.6], "range_without_RPBE": [1.6, 1.3, 1.2]}}, "from_the_gas": {"about": "Of an ideal gas that is trapped at every collision, and then either leaves or takes this step, on 15 sites a nm².", "collisions_per_site_and_s_at_10_Pa": [6500.0, 5900.0, 5500.0], "log10_chance_per_collision": {"rev-vdW-DF2": [0.0, 0.0, 0.0], "r²SCAN+rVV10": [0.0, 0.0, 0.0], "optB88-vdW": [0.0, 0.0, 0.0], "RPBE": [-1.2, -1.6, -1.9], "range": [1.2, 1.6, 1.9], "range_without_RPBE": [0.0, 0.0, 0.0]}}}, "in_rev-vdW-DF2": {"apart": {"NiCp(NO)*": "Ni to 3 Ni and 2 Si; C to 1 Ni (×4); N to 1 Ni", "Ni(cyclo[CCHCHCHCH])(NO)*": "Ni to 3 Ni and 1 Si; C to 1 Ni (×5); N to 1 Ni", "H*": "H to 2 Ni"}, "along_the_path": {"before": {"eV_against_the_top_on_the_structures_mesh": -0.7, "parting_C8–H9_Å": 1.13, "bonded": "Ni to 3 Ni and 2 Si; C to 1 Ni (×2); C to 2 Ni (×2); N to 1 Ni"}, "top": {"eV_against_the_top_on_the_structures_mesh": 0.0, "parting_C8–H9_Å": 1.9, "bonded": "Ni to 2 Ni and 2 Si; C to 1 Ni (×2); C to 2 Ni (×2); H to 1 Ni; N to 1 Ni"}, "after": {"eV_against_the_top_on_the_structures_mesh": -0.17, "parting_C8–H9_Å": 2.88, "bonded": "Ni to 2 Ni and 2 Si; C to 1 Ni (×2); C to 2 Ni (×2); H to 1 Ni and 1 Si; N to 1 Ni"}}, "at_the_top": {"bonds_to_the_slab_Å": {"Ni1–Si(s)": [2.27, 2.46], "Ni1–Ni(s)": [2.51, 2.68], "C2–Ni(s)": [2.21], "C6–Ni(s)": [2.17], "C8–Ni(s)": [1.93, 2.11], "H9–Ni(s)": [1.48], "C10–Ni(s)": [2.15, 2.17], "N12–Ni(s)": [1.83]}, "own_bonds_Å": {"Ni1–C4": 2.09, "C2–C4": 1.44, "C4–C6": 1.46, "C6–C8": 1.43, "C2–C10": 1.46, "C8–C10": 1.51, "Ni1–N12": 1.88, "N12–O13": 1.2}, "bader_charge_e": -0.88, "bader_charges_e": {"Ni1": 0.25, "C2": -0.12, "C4": -0.13, "C6": -0.1, "C8": -0.27, "C10": -0.24, "N12": -0.06, "O13": -0.39}, "work_function_eV": {"clean": 4.95, "with_it": 4.65}, "d_band_centre_of_the_bonded_atoms_when_clean_eV": -1.53, "largest_move_of_a_slab_atom_Å": 0.52, "wavenumbers_cm-1": "503i 43 79 117 132 179 207 233 249 272 283 296 311 345 364 456 578 592 722 759 768 783 830 899 903 982 998 1027 1115 1159 1269 1305 1338 1561 1882 2570 3065 3092 3098", "structure_Å": "Ni1 0.00 0.00 0.67; C2 -2.03 -0.99 1.89; H3 -2.58 -0.20 2.39; C4 -0.65 -1.29 2.18; H5 -0.11 -0.82 3.01; C6 -0.39 -2.66 1.76; H7 0.47 -3.23 2.09; C8 -1.57 -3.21 1.16; H9 -2.07 -5.00 1.60; C10 -2.65 -2.16 1.28; H11 -3.65 -2.49 1.71; N12 0.45 1.56 1.63; O13 0.63 1.68 2.80; Ni(s) 1.04 0.77 -1.48; Si(s) -1.27 1.15 -0.82; Si(s) 1.53 -1.41 -0.64; Ni(s) 0.37 2.60 0.12; Ni(s) -2.63 -0.60 -0.20; Ni(s) -0.12 -3.02 -0.36; Ni(s) -1.80 -4.84 0.15; Ni(s) -4.40 -2.38 0.02"}}, "doubts": ["Some of these results are doubtful; see the notes after them."], "notes_on_the_results": {"doubts": ["NiCp(NO)* has a ring that lies on the slab, and holds its Ni by only one carbon, so it's well on the way to splitting.", "Ni(cyclo[CCHCHCHCH])(NO)* has a ring that lies on the slab, and holds its Ni by only one carbon, so it's well on the way to splitting."]}, "run_times": ["a search for a fragment's poses with the learned potential PET-MAD (85 atoms): 647 s on 16 vCPUs (AMD EPYC).", "a search for a step's saddles with the learned potential PET-MAD (85 atoms): 1,396 s on 16 vCPUs (AMD EPYC).", "rev-vdW-DF2 search for a saddle and its ends in our DFT code, with the learned potential PET-MAD choosing the steps (85 atoms): 634 s on 16 vCPUs (AMD EPYC).", "rev-vdW-DF2 relaxation of a slab in our DFT code (72 atoms): 23 s on 16 vCPUs (AMD EPYC).", "rev-vdW-DF2 single point on a slab in our DFT code, with a search for lower electronic states, 3 runs (72 to 85 atoms): 21 to 250 s each on 16 vCPUs (AMD EPYC).", "r²SCAN+rVV10 single point on a slab in our DFT code, with a search for lower electronic states, 2 runs (72 to 85 atoms): 89 to 122 s each on 16 vCPUs (AMD EPYC).", "optB88-vdW single point on a slab in our DFT code, with a search for lower electronic states, 2 runs (72 to 85 atoms): 32 to 43 s each on 16 vCPUs (AMD EPYC).", "RPBE single point on a slab in our DFT code, with a search for lower electronic states, 2 runs (72 to 85 atoms): 26 to 41 s each on 16 vCPUs (AMD EPYC).", "searches for saddles and their ends with a learned potential, and not DFT (85 atoms): 29 s on one shared H100.", "rev-vdW-DF2 force constants of an adsorbate by finite differences in our DFT code, 3 runs (85 atoms): 277 to 371 s each on 16 vCPUs (AMD EPYC)."]}